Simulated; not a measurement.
{"formula": "C12H19BO4", "space_group": "P-1", "property": "Bader charges", "method": {"name": "r²SCAN+rVV10, with Bader's analysis of the density", "program": "our DFT code", "known_error": "In our tests on over 100 crystals, our DFT code's and VASP's mean charges of an element differed by 0.01 e in the median, and by about 0.3 e at most, in perchlorates, where our DFT code's match a calculation with all the electrons."}, "notes": ["Sites are numbered by element in the order of the structure's list, and are given only where an element's atoms differ by 0.05 e or more.", "A Bader charge is not an oxidation state: in a salt it's usually smaller, and in an alloy it also counts how the atoms share the space.", "Our own script averages the atoms' charges, and gives any maximum of the density on a bond between two like atoms of a non-metal or metalloid to those atoms.", "The remaining notes are on the crystal's structure and ground state.", "In a crystal of molecules, the gap in r²SCAN+rVV10 was typically 35 to 45% narrower than by G₀W₀ in our tests."], "structure": {"cell": {"a": 7.768, "b": 8.607, "c": 9.205, "alpha": 101.93, "beta": 91.5, "gamma": 92.46}, "sites": [["C", "2i", 0.0083, 0.2048, 0.2125], ["C", "2i", 0.1, 0.7031, 0.8757], ["C", "2i", 0.1171, 0.2397, 0.4642], ["C", "2i", 0.1395, 0.7959, 0.0333], ["C", "2i", 0.1311, 0.3388, 0.6055], ["C", "2i", 0.1846, 0.0892, 0.438], ["C", "2i", 0.2115, 0.2851, 0.7199], ["C", "2i", 0.263, 0.0382, 0.557], ["C", "2i", 0.2797, 0.1343, 0.7008], ["C", "2i", 0.3082, 0.7829, 0.3991], ["C", "2i", 0.3768, 0.5096, 0.2671], ["C", "2i", 0.3821, 0.6279, 0.4154], ["H", "2i", 0.0212, 0.8215, 0.0935], ["H", "2i", 0.0314, 0.5898, 0.8782], ["H", "2i", 0.0573, 0.9091, 0.7821], ["H", "2i", 0.0768, 0.4546, 0.6214], ["H", "2i", 0.1339, 0.1819, 0.1627], ["H", "2i", 0.1729, 0.0127, 0.329], ["H", "2i", 0.1713, 0.7665, 0.3656], ["H", "2i", 0.2105, 0.9084, 0.0336], ["H", "2i", 0.2189, 0.7274, 0.094], ["H", "2i", 0.22, 0.6747, 0.8184], ["H", "2i", 0.2232, 0.3616, 0.8297], ["H", "2i", 0.245, 0.4851, 0.2212], ["H", "2i", 0.3086, 0.5791, 0.497], ["H", "2i", 0.3775, 0.8348, 0.3172], ["H", "2i", 0.4267, 0.3964, 0.28], ["H", "2i", 0.4421, 0.1428, 0.046], ["H", "2i", 0.4544, 0.5539, 0.1855], ["H", "2i", 0.4373, 0.8827, 0.7154], ["H", "2i", 0.4846, 0.3486, 0.5413], ["B", "2i", 0.3732, 0.0839, 0.834], ["O", "2i", 0.0327, 0.2994, 0.3596], ["O", "2i", 0.327, 0.8907, 0.5408], ["O", "2i", 0.3787, 0.1835, 0.9695], ["O", "2i", 0.4533, 0.9409, 0.8177]], "relaxed_in": "r²SCAN+rVV10", "starting_structure": "a measured one from the Crystallography Open Database"}, "values": {"mean_charges_e": {"C": 0.1, "H": 0.09, "B": 2.29, "O": -1.31}, "charges_of_unlike_sites_e": {"C1": 0.46, "C2": 0.05, "C3": 0.52, "C4": -0.02, "C5": -0.04, "C6": -0.02, "C7": -0.05, "C8": 0.48, "C9": -0.66, "C10": 0.44, "C11": -0.01, "C12": 0.04, "H1": 0.01, "H2": 0.0, "H3": 0.03, "H4": 0.09, "H5": 0.04, "H6": 0.07, "H7": 0.05, "H8": 0.01, "H9": 0.01, "H10": 0.01, "H11": 0.06, "H12": 0.01, "H13": 0.02, "H14": 0.02, "H15": 0.01, "H16": 0.64, "H17": 0.02, "H18": 0.63, "H19": 0.02, "O1": -1.16, "O2": -1.17, "O3": -1.45, "O4": -1.44}, "mean_basin_volumes_Å3": {"C": 9.4, "H": 6.1, "B": 2.0, "O": 15.9}}, "ground_state": {"method": "r²SCAN+rVV10", "program": "our DFT code", "energy_above_hull_meV_per_atom": 144, "magnetic_order": "none"}, "notes_on_the_results": {"notes": ["The remaining notes are on the crystal's structure and ground state.", "Its volume ends 6% smaller than in the measured structure from which it began. The calculation leaves out thermal and zero-point expansion."]}, "run_times": {"this_property": ["Our DFT code, r²SCAN+rVV10 single point with Bader charges (72 atoms, 75 k-points): 74 s on 16 vCPUs (Intel Xeon)."]}}